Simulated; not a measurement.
{"formula": "HfTiN2", "space_group": "I4_1/amd", "property": "phonon-limited electrical resistivity", "method": {"name": "Harmonic phonons and their coupling to the electrons by linear response in PBEsol, with spin–orbit coupling, and then the Boltzmann equation, whose result our own script scales to the converged plasma energy", "program": "dft", "known_error": "In our tests on 16 heavy metals it gave 0.6 to 1.3 times the measured resistivities, and typically 0.85 times."}, "notes": ["Hf and Ti are ordered here on sites with like surroundings, over which a real sample may mix them at random. The resistivity is the ordered model's. Scattering by disorder is left out, and can far outweigh the phonons', so the disordered alloy's may be many times higher.", "The mesh of phonons stands for a supercell 12 Å wide. The electrons' smearing of 0.4 eV, with which the phonons were calculated, can hide a weak charge-density wave. For the sums over the Fermi surface, the phonons and their coupling were interpolated onto a much denser mesh.", "The resistivity that is given without an axis is the inverse of the conductivity's mean over directions, the mean free path is a mean too, and the plasma energy a root mean square.", "In our tests on 19 superconductors, which were without spin–orbit coupling, λ in PBEsol missed the value inferred from experiment by a factor of 1.4 on average.", "It's in PBEsol since we don't run r²SCAN's linear response with spin–orbit coupling."], "caution": "Some of these results are doubtful; see the notes after them.", "values": {"resistivity_300K_microohm_cm": 21, "resistivity_by_axis_300K_microohm_cm": {"a": 20, "c": 24}, "resistivity_rise_300K_percent_per_K": 0.41, "resistivity_77K_microohm_cm": 2.3, "resistivity_of_8nm_wire_along_best_of_three_axes_300K_microohm_cm": 24, "current_weighted_mean_free_path_300K_nm": 3.5, "drude_lifetime_300K_fs": 4.3, "electronic_thermal_conductivity_by_wiedemann_franz_300K_W_per_m_K": 35, "plasma_energy_eV": 7.5, "plasma_energy_by_axis_eV": {"a": 7.9, "c": 6.5}, "root_mean_square_fermi_speed_1e6_m_per_s": 0.76, "states_of_both_spins_at_fermi_level_per_eV_per_atom": 0.38, "electron_phonon_coupling_lambda": 0.83, "transport_electron_phonon_coupling": 1.11, "phonon_energy_below_which_half_of_the_transport_coupling_lies_meV": 23, "phonon_energy_below_which_half_of_the_resistivity_at_77K_lies_meV": 18}, "structure": {"origin_choice": 2, "cell": {"a": 4.407, "c": 8.779}, "sites": [["Hf", "4a", 0, 0.75, 0.125], ["Ti", "4b", 0, 0.25, 0.375], ["N", "8e", 0, 0.25, 0.1267]], "relaxed_in": "r²SCAN", "starting_structure": "a calculated one from the Alexandria database"}, "ground_state": {"method": "r²SCAN", "program": "dft", "energy_above_hull_meV_per_atom": 39, "magnetic_order": "none"}, "notes_on_the_results": {"notes": ["The values aren't for the structure given, but for the one to which it relaxes again in PBEsol without spin–orbit coupling, where its volume is 1.9% smaller.", "In μΩ cm, the resistivity is 1207 times the transport coupling, λ_tr, over the square of the plasma energy in eV, times 0.88 for how fully 300 K excites the phonons, and times 0.97 for the rest: the current favours the states that scatter least, and the bands change within kT of the Fermi level. The rise with temperature and the value at 77 K are by Ziman's formula, which at 77 K lay 10 to 80% above the full Boltzmann equation in our tests.", "The wire is a square one along a, the best of three directions at right angles, whose walls scatter every electron diffusely. Wires in other directions may differ: in our two tests on cubic metals, they gave up to 7% more in NiAl, and about twice as much in ReO₃.", "The mean free path isn't scaled to the converged plasma energy, and its convergence with the mesh for the Fermi surface wasn't checked. With an eighth of the points on the mesh for the Fermi surface, the resistivity comes out 3% lower, and changes by up to 4% along single directions, and the wire's differs by 3%. The full mesh's density of states is within 3% of the converged one. The phonons' own mesh wasn't refined. At q = (0.5, 0, 0.5) in the reciprocal axes of the cell that is given, where a distortion would double the primitive cell, the phonons are merely interpolated, so an instability there could be missed."]}, "run_times": {"this_property": ["PBEsol single point, 2 runs (8 atoms): 5 s (5×5×5 k-mesh) and 8 s (1,024 k-points) on 4 vCPUs (Intel Xeon).", "PBEsol relaxation (8 atoms, 432 k-points, 5 steps): 10 s on 4 vCPUs (Intel Xeon).", "PBEsol+SOC DFPT electron–phonon coupling with its ground state, Boltzmann resistivity and Eliashberg equations (8 atoms, 432 k-points, 16-point q-mesh, 8,192-point fine k- and q-mesh): 7.5 h on 60 vCPUs (Intel Xeon).", "Together these used 452 vCPU-hours."]}}